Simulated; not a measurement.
{"series": "H that leaves one passivated site, to end in a nearby bond (at H100, a dangling bond on In, backed by two As and one O) in a stack of HfO₂ on In-terminated InAs(001), by the charge", "what_changes": "the charge", "about": "These values are gathered from the members' own records, and the series may have further members that aren't given here. A pair of members is compared in the methods that have both. The methods disagree on it if two put it in opposite orders, each by more than any stated margin, and it's otherwise too close to tell if one is within that margin. Signs are counted likewise. A percentage is null where the mean size is within the margin. Agreement between methods doesn't show that they're right.", "quantities": [{"quantity": "the reverse barrier, in eV", "methods_and_checks": [{"for": ["no added charge"], "about": "Plane-wave PAW DFT, with waves that fade out about a cutoff of 510 eV and end at 561, the one k-point (¼, ¼, ¼) and 0.01 eV of Gaussian smearing. A learned potential proposed each route, and r²SCAN and HSE06 each relaxed its ends and its elastic band, unless a member's note says otherwise. The other hybrids are single points on HSE06's path, and the other functionals on r²SCAN's. Each member has its own lowest route, so the partner atoms can differ, as well as what the series changes. A route has a start and an end. Each is this route's own local minimum, with the reactants or the products side by side, and their lowest form can lie well under it. Against 10 measured activation energies of H₂'s reaction with dangling bonds and of the H's loss, with zero-point terms, HSE06 was 0.35 eV off on average (16% of their size). That missed our marks, but beat predicting no change between like cases. The others' mean misses were: HISS 0.36 eV (17%), r²SCAN 0.39 eV (18%). At the Si and Ge of a channel, its barriers counted from H₂ in the gas were on average 0.33 eV too low (21%), and its energies to free an H atom 0.48 eV too high (18%). Some of the measured barriers count from H₂ dissolved in the oxide, which could move that first error by 0.1 eV (6%) either way. Those are all in Si, SiGe, SiC or SiO₂, and no other material's, passivant's or step's energy was checked."}, {"for": ["+1"], "about": "Plane-wave PAW DFT, with waves that fade out about a cutoff of 510 eV and end at 561, the one k-point (¼, ¼, ¼) and 0.01 eV of Gaussian smearing. A learned potential proposed each route, and r²SCAN and HSE06 each relaxed its ends and its elastic band, unless a member's note says otherwise. The other hybrids are single points on HSE06's path, and the other functionals on r²SCAN's. Each member has its own lowest route, so the partner atoms can differ, as well as what the series changes. A route has a start and an end. Each is this route's own local minimum, with the reactants or the products side by side, and their lowest form can lie well under it. Against 10 measured activation energies of H₂'s reaction with dangling bonds and of the H's loss, with zero-point terms, HSE06 was 0.35 eV off on average (16% of their size). That missed our marks, but beat predicting no change between like cases. The others' mean misses were: HISS 0.36 eV (17%), r²SCAN 0.39 eV (18%). At the Si and Ge of a channel, its barriers counted from H₂ in the gas were on average 0.33 eV too low (21%), and its energies to free an H atom 0.48 eV too high (18%). Some of the measured barriers count from H₂ dissolved in the oxide, which could move that first error by 0.1 eV (6%) either way. Those are all in Si, SiGe, SiC or SiO₂, and no other material's, passivant's or step's energy was checked. "}], "members": [{"member": "no added charge", "note": "It breaks As79–In85, In88–O91 and In88–H228. It forms As79–H228 and In85–O199. In HSE06 and r²SCAN H228 ends on As79 alone, and not midway in a bond. The two paths differ in whether In88–O91 changes, so some of the functionals' spread may come from that.", "HSE06": 0.23, "HISS": 0.23, "r²SCAN": 0.27, "RPBE": 0.23}, {"member": "+1", "note": "It breaks As79–In85 and In88–H228. It forms As79–H228 and In85–O199. In HSE06 and r²SCAN H228 ends on As79 alone, and not midway in a bond. In HSE06 the program warned that an end may lie above its minimum, which would make the barrier from it too low. In HSE06 the path dips at least 0.16 eV under its start on that side of the top, so the barrier from that dip is higher.", "HSE06": 0.32, "HISS": 0.33, "r²SCAN": 0.36}], "agreement": {"margin": 0.05, "all methods": {"on_each_member's_sign": {"agree": 2, "disagree": 0}, "on_each_pair's_order": {"agree": 1, "disagree": 0}}, "HISS against HSE06": {"on_each_member's_sign": {"agree": 2, "disagree": 0}, "on_each_pair's_order": {"agree": 1, "disagree": 0}, "mean_difference": 0.005, "mean_absolute_difference_as_percent_of_the_mean_size": 1.8, "mean_absolute_difference_in_changes_between_members_as_percent_of_their_mean_size": 11.1}, "r²SCAN against HSE06": {"on_each_member's_sign": {"agree": 2, "disagree": 0}, "on_each_pair's_order": {"agree": 1, "disagree": 0}, "mean_difference": 0.04, "mean_absolute_difference_as_percent_of_the_mean_size": 14.5, "mean_absolute_difference_in_changes_between_members_as_percent_of_their_mean_size": 0.0}}}, {"quantity": "the top's height over the separated reactants, with the site neutral, any molecule in the gas and any carrier at the band edge of InAs, in eV", "methods_and_checks": [{"for": ["no added charge"], "about": "Plane-wave PAW DFT, with waves that fade out about a cutoff of 510 eV and end at 561, the one k-point (¼, ¼, ¼) and 0.01 eV of Gaussian smearing. A learned potential proposed each route, and r²SCAN and HSE06 each relaxed its ends and its elastic band, unless a member's note says otherwise. The other hybrids are single points on HSE06's path, and the other functionals on r²SCAN's. Each member has its own lowest route, so the partner atoms can differ, as well as what the series changes. A route has a start and an end. Each is this route's own local minimum, with the reactants or the products side by side, and their lowest form can lie well under it. Against 10 measured activation energies of H₂'s reaction with dangling bonds and of the H's loss, with zero-point terms, HSE06 was 0.35 eV off on average (16% of their size). That missed our marks, but beat predicting no change between like cases. The others' mean misses were: HISS 0.36 eV (17%), r²SCAN 0.39 eV (18%). At the Si and Ge of a channel, its barriers counted from H₂ in the gas were on average 0.33 eV too low (21%), and its energies to free an H atom 0.48 eV too high (18%). Some of the measured barriers count from H₂ dissolved in the oxide, which could move that first error by 0.1 eV (6%) either way. Those are all in Si, SiGe, SiC or SiO₂, and no other material's, passivant's or step's energy was checked."}, {"for": ["+1"], "about": "Plane-wave PAW DFT, with waves that fade out about a cutoff of 510 eV and end at 561, the one k-point (¼, ¼, ¼) and 0.01 eV of Gaussian smearing. A learned potential proposed each route, and r²SCAN and HSE06 each relaxed its ends and its elastic band, unless a member's note says otherwise. The other hybrids are single points on HSE06's path, and the other functionals on r²SCAN's. Each member has its own lowest route, so the partner atoms can differ, as well as what the series changes. A route has a start and an end. Each is this route's own local minimum, with the reactants or the products side by side, and their lowest form can lie well under it. Against 10 measured activation energies of H₂'s reaction with dangling bonds and of the H's loss, with zero-point terms, HSE06 was 0.35 eV off on average (16% of their size). That missed our marks, but beat predicting no change between like cases. The others' mean misses were: HISS 0.36 eV (17%), r²SCAN 0.39 eV (18%). At the Si and Ge of a channel, its barriers counted from H₂ in the gas were on average 0.33 eV too low (21%), and its energies to free an H atom 0.48 eV too high (18%). Some of the measured barriers count from H₂ dissolved in the oxide, which could move that first error by 0.1 eV (6%) either way. Those are all in Si, SiGe, SiC or SiO₂, and no other material's, passivant's or step's energy was checked. "}], "members": [{"member": "no added charge", "note": "It breaks As79–In85, In88–O91 and In88–H228. It forms As79–H228 and In85–O199. In HSE06 and r²SCAN H228 ends on As79 alone, and not midway in a bond. The two paths differ in whether In88–O91 changes, so some of the functionals' spread may come from that.", "HSE06": 1.4, "HISS": 1.6, "r²SCAN": 1.39, "RPBE": 1.13}, {"member": "+1", "note": "It breaks As79–In85 and In88–H228. It forms As79–H228 and In85–O199. In HSE06 and r²SCAN H228 ends on As79 alone, and not midway in a bond. In HSE06 the program warned that an end may lie above its minimum, which would make the barrier from it too low. In HSE06 the path dips at least 0.16 eV under its start on that side of the top, so the barrier from that dip is higher.", "HSE06": 0.71, "HISS": 0.69, "r²SCAN": 0.9}], "agreement": {"margin": 0.05, "all methods": {"on_each_member's_sign": {"agree": 2, "disagree": 0}, "on_each_pair's_order": {"agree": 1, "disagree": 0}}, "HISS against HSE06": {"on_each_member's_sign": {"agree": 2, "disagree": 0}, "on_each_pair's_order": {"agree": 1, "disagree": 0}, "mean_difference": 0.09, "mean_absolute_difference_as_percent_of_the_mean_size": 10.4, "mean_absolute_difference_in_changes_between_members_as_percent_of_their_mean_size": 31.9}, "r²SCAN against HSE06": {"on_each_member's_sign": {"agree": 2, "disagree": 0}, "on_each_pair's_order": {"agree": 1, "disagree": 0}, "mean_difference": 0.09, "mean_absolute_difference_as_percent_of_the_mean_size": 9.5, "mean_absolute_difference_in_changes_between_members_as_percent_of_their_mean_size": 29.0}}}]}